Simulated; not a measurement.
{"formula": "Sc2CoGaC", "space_group": "P4/mmm", "property": "electric field gradients and quadrupole couplings", "method": {"name": "r²SCAN", "program": "dft", "known_error": "In our tests on 74 crystals, none a known magnet or with a U, 83 quadrupole couplings lay typically 10% from the measured ones, but small ones can be far off, and in four salts with nearly degenerate d orbitals Fe's Mössbauer splittings were mostly 1.6 to 3 times too large."}, "notes": ["The gradients are for atoms at rest. Vzz is the tensor's principal value of largest size. A coupling is the size of eQVzz/h, for the isotope's tabulated quadrupole moment Q (Stone, IAEA, INDC(NDS)-0833, 2021).", "The remaining notes are on the crystal's structure and ground state.", "r²SCAN puts the magnetic metals Cr, Fe and Co too low in energy beside many of their compounds, so one that has been made can seem unstable, most of all where that element is among its competing phases.", "r²SCAN can give a metal moments that are too large, or that the real one lacks, and can choose the wrong order."], "caution": "Some of these results are doubtful; see the notes after them.", "values": {"sites": {"Sc": {"Vzz_1e21_V_per_m2": -8.56, "asymmetry": 0.23, "isotope": "45Sc", "quadrupole_coupling_size_MHz": 45.6, "highest_NQR_line_MHz": 9.71}, "Co": {"Vzz_1e21_V_per_m2": -11.2, "asymmetry": 0.03, "isotope": "59Co", "quadrupole_coupling_size_MHz": 114, "highest_NQR_line_MHz": 24.4}, "Ga": {"Vzz_1e21_V_per_m2": -3.74, "asymmetry": 0.74, "Vzz_axis": "along c", "isotope": "69Ga", "quadrupole_coupling_size_MHz": 15.5, "highest_NQR_line_MHz": 8.4}, "C": {"Vzz_1e21_V_per_m2": -0.65, "asymmetry": 0.37}}}, "structure": {"cell": {"a": 4.509, "c": 3.738}, "sites": [["Sc", "2e", 0, 0.5, 0.5], ["Co", "1a", 0, 0, 0], ["Ga", "1c", 0.5, 0.5, 0], ["C", "1b", 0, 0, 0.5]], "relaxed_in": "r²SCAN", "starting_structure": "a calculated one from the Alexandria database"}, "ground_state": {"method": "r²SCAN", "program": "dft", "energy_above_hull_meV_per_atom": 55, "magnetic_order": "antiferromagnetic"}, "notes_on_the_results": {"notes": ["By Löwdin's projections, Ga's p orbital along the axis of Vzz holds 0.92 electrons, and the two across it 0.91 each on average. These counts move charge from anions to cations, so they compare only between sites with like neighbours, and to about 0.03 electron. In our tests an imbalance of under 0.2 electron followed the gradient poorly.", "At Sc, Co and C, a coarser mesh of k-points may change the gradient by up to a quarter, or by 0.04 × 10²¹ V/m² where it is small.", "The gradients are those of the magnetic state, whose order, uneven filling of the orbitals or slight distortion can give a site a gradient or an asymmetry that the structure's symmetry forbids. Where it makes a site's atoms differ, the largest is given. Vzz runs from −8.56 to −8.19 at Sc. An NQR line leaves out the hyperfine field of that order, which would split it."]}, "run_times": {"this_property": ["r²SCAN single point with electric field gradients, 2 runs (10 atoms, spin-polarised): 37 s (1,200 k-points) and 70 s (2,618 k-points) on 16 vCPUs (AMD EPYC).", "r²SCAN single point (10 atoms, 576 k-points, spin-polarised): 20 s on 16 vCPUs (AMD EPYC).", "Together these used 34 vCPU-minutes."]}}